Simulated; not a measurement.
{"formula": "LiNbO2", "space_group": "P6_3/mmc", "property": "vacancy", "of": {"defect": "O vacancy", "charge": 0}, "method": {"name": "r²SCAN supercell, relaxed in a fixed cell", "program": "dft", "known_error": "In 25 pure metals the vacancy's energy was 0.3 eV from the measured one on average and up to 1.1 eV off, and O's in twelve oxides 0.8 eV and up to 1.9; no alloy or metallic compound was checked, and of magnetic compounds only two oxides, whose O vacancies were 0.3 and 0.9 eV too high."}, "notes": ["It is in a supercell of 96 atoms that repeats every 10.1 Å.", "In the compound the chemical potential of O is at most its element's, and wherever it is lower, the vacancy costs less by as much.", "Only the neutral defect was calculated, though in a crystal with a gap a charged one may cost less.", "The remaining notes are on the crystal's structure and ground state.", "The gap in r²SCAN is typically 20 to 30% too narrow, by our tests."], "structure": {"cell": {"a": 2.903, "c": 10.436}, "sites": [["Li", "2a", 0, 0, 0], ["Nb", "2c", "1/3", "2/3", 0.25], ["O", "4f", "1/3", "2/3", 0.6232]], "relaxed_in": "r²SCAN", "starting_structure": "a measured one from the Crystallography Open Database"}, "values": {"formation_energy_with_its_atom_put_in_its_element_eV": 6.02, "the_same_with_no_atom_moved_eV": 6.09, "element_as": "O₂ molecules", "change_of_net_moment_muB": 0.0}, "ground_state": {"method": "r²SCAN", "program": "dft", "energy_above_hull_meV_per_atom": 0, "magnetic_order": "none"}, "notes_on_the_results": {"notes": ["Relaxing moves the nearest atoms: 3 Li by 0.09 Å outwards on average; 3 Nb by under 0.01 Å on average.", "The crystal's gap in r²SCAN is 1.84 eV, and the vacancy leaves 4.0 empty states in it, about 1.5 eV above the valence band. Its filled levels lie in the valence band or near it, so any electrons that it frees have gone there.", "A learned potential (PET-OMat) gave DFT its first guess, and found no other low minimum by pushing the atoms around this vacancy."]}, "run_times": {"this_property": ["The learned potential PET-OMat, relaxations of a supercell with a vacancy (95 atoms, 1 defect position): 49 s on 16 vCPUs (Intel Xeon).", "r²SCAN relaxation in a fixed cell, 2 runs (2×2×2 k-mesh): 62 s (95 atoms, 5 steps) and 71 s (96 atoms, 4 steps) on 16 vCPUs.", "r²SCAN single point, 3 runs (95 atoms): from 28 s (3×3×3 k-mesh) to 88 s (2×2×2 k-mesh, spin-polarised) on 16 vCPUs, summing to 3.2 min.", "r²SCAN single point, 3 runs: from 2 s (8 atoms, 324 k-points) to 34 s (95 atoms, 2×2×2 k-mesh) on 4 vCPUs (AMD EPYC), summing to 38 s.", "Together these used 1.7 vCPU-hours.", "Its runs, timed or not, include those on the perfect crystal, but not any shared ones behind its element's energy."]}}